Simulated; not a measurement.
{"material": "ScSn₂ on ZnSe(001)", "family": "metallic compounds on III–V and II–VI semiconductors", "design": {"semiconductor": "ZnSe", "face": "(001)", "contact": "ScSn2"}, "name": "ScSn₂ on ZnSe(001)", "semiconductor": "ZnSe", "semiconductor_face": "(001)", "contact": "ScSn2", "contact_structure": "relaxed from COD 2003934", "contact_space_group": "I4_1/amd", "spin": "none, so any magnetic order is left out", "terminating_element": null, "segregated_element": null, "method": "Periodic cells of alternating semiconductor and contact, each with two interfaces and its own orientation of the contact, which takes the strain. The learned potential PET-MAD chose each cell's endings and arrangement. Our DFT code then relaxed all but the semiconductor's middle in r²SCAN (PAW, 480 eV). A barrier joins r²SCAN's Fermi level to the bulk's HSE06 band edges through the electrostatic potential in that middle, with spin–orbit coupling in the valence edge. It and the interface energy are means of the cell's two interfaces. The interface energy is against the bulk semiconductor and the strained contact, whose strain energy is the learned potential's, at the chemical potentials given, which are in the middle of any range that is left free, and against the pure element for any added atoms. That with no reservoir has each cell at the potentials that favour it least, of those that the two crystals allow. A relaxation has settled once its forces are under 0.12 eV/Å and the next step promises under 0.03 eV, or once they are under 0.35 eV/Å and two steps have gained under 0.03 eV.", "check_against_measurements": {"summary": "This method failed its comparison with measurements on such contacts. Against 47 published barriers of cleanly laid contacts on III–V crystals, nearly all pure metals and two on an antimony-covered face, it was 0.30 eV off (root mean square), and 0.19 eV too low on average. The difference between two contacts on one crystal was 0.22 eV off, which is worse than the 0.17 eV of predicting none, though the difference between two semiconductors under one metal did beat that. These compounds, the ordered alloys and interface energies are unchecked. So these values are this method's, and aren't known to be a real contact's.", "properties": {}}, "notes": ["every interface is clean and at 0 K; the search lets the outer 3 to 4 Å of each crystal mix, which for a reactive metal can take up most or all of the contact, as that may be only 11 Å thick", "the search is short and can miss the lowest arrangement, and the barriers have no image lowering or band bending", "the k-mesh is shifted to leave out the zone's centre, so states at a band's very edge aren't sampled; a negative barrier means that the Fermi level lies in the band, and its size is rough", "VASP supplied the band edges' small steps from the k-mesh to the true extrema, and the spin–orbit shift", "the comparison with measurements above has no II–VI crystal; in a separate one, electron barriers on ZnS, ZnTe and CdTe were nearly 0.4 eV too low"], "caution": "Some of these results are doubtful; see the notes after them.", "electron_barrier_eV": 0.64, "hole_barrier_eV": 1.65, "hse06_band_gap_eV": 2.29, "interface_energy_J_per_m2": -0.48, "interface_energy_with_no_reservoir_J_per_m2": 0.57, "values_are": "means over the cells", "cells_without_a_result": 0, "barrier_standard_error_eV": 0.15, "barrier_standard_error_is": "from these cells' scatter", "chemical_potentials_against_the_elements_eV": {"Zn": -0.85, "Se": -0.85, "Sc": -0.85, "Sn": -0.43}, "cells": [{"contact_face": "(001)", "contact_strains_percent": [5.7, 5.7], "area_angstrom2": 80.3, "formula": "Sc30Se46Sn48Zn39", "electron_barrier_eV": 0.4, "hole_barrier_eV": 1.89, "interface_energy_J_per_m2": -0.44, "rough_electron_barriers_at_the_semiconductors_upper_and_lower_faces_from_the_field_in_its_middle_eV": [0.61, 0.19], "k_mesh": [4, 4, 1], "largest_force_eV_per_angstrom": 0.079, "relaxation_settled": true, "thickest_mixed_layer_angstrom": 1.4, "contact_atoms": 78, "contact_atoms_over_3.6_angstrom_from_the_semiconductors": 64, "structure_from_the_learned_potential": {"lattice_angstrom": [[4.007, 8.015, 0.0], [-8.015, 4.007, 0.0], [-0.104, 4.185, 49.182]], "species": ["Sn", "Sn", "Sn", "Sn", "Sn", "Sn", "Sn", "Sn", "Sc", "Sc", "Sc", "Sc", "Sc", "Se", "Se", "Se", "Se", "Se", "Se", "Zn", "Zn", "Zn", "Zn", "Zn", "Se", "Se", "Se", "Se", "Se", "Zn", "Zn", "Zn", "Zn", "Zn", "Se", "Se", "Se", "Se", "Se", "Zn", "Zn", "Zn", "Zn", "Zn", "Se", "Se", "Se", "Se", "Se", "Zn", "Zn", "Zn", "Zn", "Zn", "Se", "Se", "Se", "Se", "Se", "Zn", "Zn", "Zn", "Zn", "Zn", "Se", "Se", "Se", "Se", "Se", "Zn", "Zn", "Zn", "Zn", "Zn", "Se", "Se", "Se", "Se", "Se", "Zn", "Zn", "Zn", "Zn", "Zn", "Se", "Se", "Se", "Se", "Se", "Zn", "Zn", "Zn", "Zn", "Sc", "Se", "Se", "Se", "Se", "Se", "Sc", "Sc", "Sc", "Sc", "Sn", "Sn", "Sn", "Sn", "Sn", "Sn", "Sn", "Sc", "Sn", "Sc", "Sc", "Sc", "Sn", "Sn", "Sn", "Sn", "Sn", "Sn", "Sn", "Sn", "Sc", "Sc", "Sc", "Sc", "Sn", "Sn", "Sn", "Sn", "Sn", "Sn", "Sn", "Sn", "Sc", "Sc", "Sc", "Sc", "Sn", "Sn", "Sn", "Sn", "Sn", "Sn", "Sn", "Sn", "Sc", "Sc", "Sc", "Sc", "Sn", "Sn", "Sn", "Sn", "Sn", "Sn", "Sn", "Sn", "Sc", "Sc", "Sc", "Sc"], "cartesian_positions_angstrom": [[-5.729, 4.104, -15.687], [-3.761, 8.073, -15.535], [0.231, 6.089, -15.489], [3.14, 6.984, -15.437], [1.297, 3.167, -15.33], [-0.782, 9.043, -15.306], [-2.714, 5.1, -15.261], [-1.832, 2.115, -15.173], [0.434, 0.863, -13.582], [-4.32, 3.358, -13.243], [1.004, 7.813, -13.064], [-0.384, 4.404, -13.041], [-3.602, 8.145, -12.682], [-1.274, 6.764, -12.172], [-2.782, 10.665, -12.2], [1.99, 5.436, -12.123], [-4.339, 5.74, -11.556], [-0.036, 2.295, -11.386], [0.376, 9.767, -11.295], [-2.344, 6.028, -10.042], [-1.751, 10.087, -10.026], [-6.093, 5.997, -9.932], [1.995, 5.935, -9.79], [-1.826, 2.036, -9.772], [-2.071, 8.048, -8.626], [-1.99, 4.106, -8.532], [-6.006, 3.994, -8.525], [2.048, 7.963, -8.497], [-6.007, 7.96, -8.45], [-0.054, 8.012, -7.144], [-4.003, 4.022, -7.092], [-3.974, 8.019, -7.063], [-0.017, 4.041, -7.046], [-3.962, 11.978, -7.05], [-0.0, 10.011, -5.717], [-4.002, 6.012, -5.677], [-4.002, 10.0, -5.655], [-0.007, 1.998, -5.696], [-0.005, 6.047, -5.684], [2.004, 6.011, -4.25], [-2.004, 2.004, -4.25], [-2.004, 6.011, -4.25], [-2.004, 10.018, -4.25], [-6.011, 6.011, -4.25], [2.004, 8.014, -2.834], [-2.004, 4.007, -2.834], [-2.004, 8.014, -2.834], [-6.011, 4.007, -2.834], [-6.011, 8.014, -2.834], [-4.007, 8.014, -1.417], [0.0, 0.0, -1.417], [0.0, 4.007, -1.417], [0.0, 8.014, -1.417], [-4.007, 4.007, -1.417], [-4.007, 10.018, 0.0], [0.0, 2.004, 0.0], [0.0, 6.011, 0.0], [0.0, 10.018, 0.0], [-4.007, 6.011, 0.0], [-2.004, 6.011, 1.417], [-2.004, 10.018, 1.417], [-6.011, 6.011, 1.417], [2.004, 6.011, 1.417], [-2.004, 2.004, 1.417], [-2.004, 8.014, 2.834], [-6.011, 4.007, 2.834], [-6.011, 8.014, 2.834], [2.004, 8.014, 2.834], [-2.004, 4.007, 2.834], [0.0, 4.007, 4.25], [0.0, 8.014, 4.25], [-4.007, 4.007, 4.25], [-4.007, 8.014, 4.25], [0.0, 0.0, 4.25], [-0.007, 6.004, 5.676], [-0.013, 10.017, 5.651], [-4.012, 6.016, 5.678], [-3.988, 10.014, 5.69], [0.002, 2.008, 5.687], [-2.032, 1.992, 7.051], [2.004, 5.995, 7.063], [-2.008, 6.06, 7.081], [-6.006, 5.987, 7.097], [-1.974, 10.024, 7.103], [1.945, 8.002, 8.464], [-2.108, 4.02, 8.491], [-5.986, 4.0, 8.532], [-1.942, 8.03, 8.549], [-5.945, 8.007, 8.562], [3.951, 7.945, 9.792], [0.049, 8.01, 10.016], [-3.873, 8.085, 10.01], [-4.065, 4.152, 10.086], [-0.074, 3.807, 10.069], [-3.996, 2.051, 11.308], [-4.263, 10.098, 11.427], [0.225, 1.709, 11.442], [0.031, 5.933, 11.498], [-3.845, 6.182, 11.511], [2.154, 4.84, 13.255], [-1.921, 6.134, 13.421], [-7.843, 4.009, 13.508], [-3.818, 2.286, 13.812], [-0.787, 3.317, 14.027], [-2.745, 9.104, 14.057], [-5.0, 5.068, 14.124], [1.203, 7.493, 14.127], [0.181, 5.328, 15.937], [-3.893, 7.186, 15.948], [-1.701, 1.329, 16.082], [-6.833, 6.323, 16.399], [-5.9, 3.086, 16.141], [-4.835, 10.186, 16.455], [-2.865, 4.284, 16.516], [-0.792, 8.186, 16.542], [-7.857, 4.27, 18.787], [-3.819, 2.276, 18.816], [-5.831, 8.289, 18.773], [-1.86, 6.268, 18.785], [-2.818, 9.277, 18.835], [1.174, 7.282, 18.817], [-4.871, 5.271, 18.805], [-0.805, 3.296, 18.811], [-5.839, 3.238, 21.121], [-1.817, 1.259, 21.118], [-3.858, 7.235, 21.121], [0.176, 5.267, 21.112], [-4.834, 10.258, 21.561], [-0.83, 8.254, 21.568], [-6.844, 6.258, 21.563], [-2.833, 4.255, 21.563], [-2.838, 9.248, 23.55], [1.174, 7.255, 23.55], [-4.843, 5.241, 23.552], [-0.835, 3.253, 23.551], [-7.847, 4.246, 23.986], [-3.84, 2.24, 23.998], [-5.843, 8.256, 23.992], [-1.836, 6.253, 24.0], [0.181, 5.25, 26.318], [-3.844, 7.259, 26.32], [-1.833, 1.245, 26.31], [-5.838, 3.245, 26.311], [-4.833, 10.266, 26.299], [-0.831, 8.252, 26.327], [-6.845, 6.242, 26.293], [-2.833, 4.253, 26.321], [1.18, 7.242, 28.641], [-2.84, 9.246, 28.645], [-0.83, 3.24, 28.628], [-4.848, 5.242, 28.64], [-5.844, 8.242, 29.01], [-1.831, 6.24, 29.094], [-7.844, 4.242, 29.022], [-3.841, 2.235, 29.092], [-4.84, 10.225, 30.99], [-0.85, 8.241, 31.101], [-6.85, 6.262, 30.993], [-2.826, 4.246, 31.089], [0.126, 5.295, 31.546], [-3.792, 7.202, 31.566], [-1.849, 1.21, 31.493], [-5.863, 3.234, 31.537]]}, "structure_relaxed_in_r2scan": {"lattice_angstrom": [[4.007, 8.015, 0.0], [-8.015, 4.007, 0.0], [-0.074, 4.198, 49.199]], "species": ["Sn", "Sn", "Sn", "Sn", "Sn", "Sn", "Sn", "Sn", "Sc", "Sc", "Sc", "Sc", "Sc", "Se", "Se", "Se", "Se", "Se", "Se", "Zn", "Zn", "Zn", "Zn", "Zn", "Se", "Se", "Se", "Se", "Se", "Zn", "Zn", "Zn", "Zn", "Zn", "Se", "Se", "Se", "Se", "Se", "Zn", "Zn", "Zn", "Zn", "Zn", "Se", "Se", "Se", "Se", "Se", "Zn", "Zn", "Zn", "Zn", "Zn", "Se", "Se", "Se", "Se", "Se", "Zn", "Zn", "Zn", "Zn", "Zn", "Se", "Se", "Se", "Se", "Se", "Zn", "Zn", "Zn", "Zn", "Zn", "Se", "Se", "Se", "Se", "Se", "Zn", "Zn", "Zn", "Zn", "Zn", "Se", "Se", "Se", "Se", "Se", "Zn", "Zn", "Zn", "Zn", "Sc", "Se", "Se", "Se", "Se", "Se", "Sc", "Sc", "Sc", "Sc", "Sn", "Sn", "Sn", "Sn", "Sn", "Sn", "Sn", "Sc", "Sn", "Sc", "Sc", "Sc", "Sn", "Sn", "Sn", "Sn", "Sn", "Sn", "Sn", "Sn", "Sc", "Sc", "Sc", "Sc", "Sn", "Sn", "Sn", "Sn", "Sn", "Sn", "Sn", "Sn", "Sc", "Sc", "Sc", "Sc", "Sn", "Sn", "Sn", "Sn", "Sn", "Sn", "Sn", "Sn", "Sc", "Sc", "Sc", "Sc", "Sn", "Sn", "Sn", "Sn", "Sn", "Sn", "Sn", "Sn", "Sc", "Sc", "Sc", "Sc"], "cartesian_positions_angstrom": [[-5.747, 4.115, -15.658], [-3.802, 8.044, -15.519], [0.218, 6.088, -15.493], [3.135, 6.976, -15.416], [1.272, 3.153, -15.326], [-0.801, 9.028, -15.29], [-2.714, 5.08, -15.232], [-1.86, 2.084, -15.209], [0.377, 0.865, -13.597], [-4.331, 3.35, -13.242], [0.996, 7.808, -13.078], [-0.366, 4.405, -13.049], [-3.551, 8.153, -12.686], [-1.241, 6.745, -12.131], [-2.8, 10.699, -12.157], [2.007, 5.439, -12.118], [-4.311, 5.742, -11.516], [-0.021, 2.302, -11.365], [0.374, 9.75, -11.271], [-2.337, 6.012, -10.048], [-1.738, 10.101, -10.038], [-6.087, 6.008, -9.948], [1.996, 5.932, -9.812], [-1.818, 2.046, -9.795], [-2.064, 8.05, -8.614], [-1.985, 4.101, -8.503], [-6.002, 4.002, -8.504], [2.054, 7.959, -8.496], [-6.004, 7.966, -8.432], [-0.05, 8.014, -7.158], [-4.004, 4.024, -7.095], [-3.964, 8.022, -7.071], [-0.011, 4.039, -7.047], [-3.962, 11.974, -7.059], [0.001, 10.009, -5.702], [-4.0, 6.015, -5.662], [-4.002, 10.0, -5.64], [-0.006, 1.996, -5.681], [-0.004, 6.049, -5.669], [2.004, 6.011, -4.25], [-2.004, 2.004, -4.25], [-2.004, 6.011, -4.25], [-2.004, 10.018, -4.25], [-6.011, 6.011, -4.25], [2.004, 8.014, -2.834], [-2.004, 4.007, -2.834], [-2.004, 8.014, -2.834], [-6.011, 4.007, -2.834], [-6.011, 8.014, -2.834], [-4.007, 8.014, -1.417], [0.0, 0.0, -1.417], [0.0, 4.007, -1.417], [0.0, 8.014, -1.417], [-4.007, 4.007, -1.417], [-4.007, 10.018, 0.0], [0.0, 2.004, 0.0], [0.0, 6.011, 0.0], [0.0, 10.018, 0.0], [-4.007, 6.011, 0.0], [-2.004, 6.011, 1.417], [-2.004, 10.018, 1.417], [-6.011, 6.011, 1.417], [2.004, 6.011, 1.417], [-2.004, 2.004, 1.417], [-2.004, 8.014, 2.834], [-6.011, 4.007, 2.834], [-6.011, 8.014, 2.834], [2.004, 8.014, 2.834], [-2.004, 4.007, 2.834], [0.0, 4.007, 4.25], [0.0, 8.014, 4.25], [-4.007, 4.007, 4.25], [-4.007, 8.014, 4.25], [0.0, 0.0, 4.25], [-0.004, 6.004, 5.658], [-0.008, 10.017, 5.629], [-4.008, 6.015, 5.663], [-3.99, 10.013, 5.67], [0.004, 2.008, 5.67], [-2.032, 1.994, 7.051], [2.006, 5.982, 7.071], [-2.004, 6.054, 7.09], [-6.002, 5.99, 7.104], [-1.968, 10.017, 7.1], [1.949, 8.001, 8.431], [-2.101, 4.013, 8.46], [-5.984, 3.992, 8.496], [-1.945, 8.03, 8.522], [-5.951, 8.003, 8.539], [3.95, 7.935, 9.792], [0.054, 8.02, 10.012], [-3.877, 8.091, 10.022], [-4.067, 4.126, 10.08], [-0.075, 3.79, 10.077], [-3.938, 2.046, 11.286], [-4.261, 10.097, 11.395], [0.338, 1.694, 11.389], [0.018, 5.944, 11.443], [-3.809, 6.15, 11.463], [2.15, 4.861, 13.267], [-1.903, 6.146, 13.413], [-7.853, 4.061, 13.535], [-3.856, 2.275, 13.823], [-0.85, 3.292, 14.019], [-2.758, 9.151, 14.05], [-4.98, 5.09, 14.091], [1.192, 7.495, 14.12], [0.188, 5.297, 15.953], [-3.89, 7.203, 15.974], [-1.734, 1.326, 16.126], [-6.825, 6.307, 16.425], [-5.903, 3.138, 16.149], [-4.844, 10.206, 16.468], [-2.843, 4.294, 16.503], [-0.832, 8.192, 16.558], [-7.838, 4.25, 18.815], [-3.843, 2.284, 18.83], [-5.832, 8.28, 18.796], [-1.851, 6.257, 18.809], [-2.838, 9.276, 18.826], [1.172, 7.272, 18.801], [-4.852, 5.271, 18.805], [-0.824, 3.274, 18.808], [-5.846, 3.252, 21.124], [-1.829, 1.251, 21.102], [-3.839, 7.246, 21.114], [0.178, 5.257, 21.096], [-4.842, 10.26, 21.557], [-0.832, 8.258, 21.568], [-6.838, 6.258, 21.558], [-2.833, 4.247, 21.552], [-2.842, 9.26, 23.565], [1.178, 7.263, 23.557], [-4.833, 5.249, 23.552], [-0.825, 3.26, 23.554], [-7.838, 4.251, 24.012], [-3.833, 2.244, 24.023], [-5.834, 8.263, 24.014], [-1.83, 6.262, 24.015], [0.171, 5.251, 26.35], [-3.824, 7.253, 26.354], [-1.83, 1.237, 26.335], [-5.843, 3.252, 26.343], [-4.826, 10.253, 26.312], [-0.827, 8.262, 26.32], [-6.843, 6.253, 26.298], [-2.834, 4.244, 26.308], [1.177, 7.253, 28.627], [-2.84, 9.257, 28.636], [-0.838, 3.237, 28.618], [-4.842, 5.245, 28.63], [-5.845, 8.244, 29.013], [-1.832, 6.25, 29.091], [-7.841, 4.254, 29.042], [-3.836, 2.242, 29.092], [-4.842, 10.224, 31.001], [-0.844, 8.25, 31.098], [-6.837, 6.274, 31.015], [-2.828, 4.244, 31.093], [0.123, 5.298, 31.596], [-3.782, 7.207, 31.617], [-1.846, 1.205, 31.531], [-5.857, 3.235, 31.574]]}}, {"contact_face": "(001)", "contact_strains_percent": [-5.5, -5.5], "area_angstrom2": 64.2, "formula": "Sc16Se36Sn24Zn32", "electron_barrier_eV": 0.91, "hole_barrier_eV": 1.38, "interface_energy_J_per_m2": -0.63, "k_mesh": [4, 4, 1], "largest_force_eV_per_angstrom": 0.06, "relaxation_settled": true, "thickest_mixed_layer_angstrom": 0.0, "contact_atoms": 40, "contact_atoms_over_3.6_angstrom_from_the_semiconductors": 24, "structure_from_the_learned_potential": {"lattice_angstrom": [[8.015, 0.0, 0.0], [0.0, 8.015, 0.0], [2.01, -2.005, 38.649]], "species": ["Sn", "Sn", "Sn", "Sn", "Sn", "Sn", "Sn", "Sn", "Sc", "Sc", "Sc", "Sc", "Se", "Se", "Se", "Se", "Zn", "Zn", "Zn", "Zn", "Se", "Se", "Se", "Se", "Zn", "Zn", "Zn", "Zn", "Se", "Se", "Se", "Se", "Zn", "Zn", "Zn", "Zn", "Se", "Se", "Se", "Se", "Zn", "Zn", "Zn", "Zn", "Se", "Se", "Se", "Se", "Zn", "Zn", "Zn", "Zn", "Se", "Se", "Se", "Se", "Zn", "Zn", "Zn", "Zn", "Se", "Se", "Se", "Se", "Zn", "Zn", "Zn", "Zn", "Se", "Se", "Se", "Se", "Zn", "Zn", "Zn", "Zn", "Se", "Se", "Se", "Se", "Sc", "Sc", "Sc", "Sc", "Sn", "Sn", "Sn", "Sn", "Sn", "Sn", "Sn", "Sn", "Sc", "Sc", "Sc", "Sc", "Sn", "Sn", "Sn", "Sn", "Sn", "Sn", "Sn", "Sn", "Sc", "Sc", "Sc", "Sc"], "cartesian_positions_angstrom": [[-0.005, 6.006, -16.142], [4.002, 6.006, -16.14], [4.002, 1.999, -16.139], [-0.005, 1.999, -16.139], [6.008, 6.004, -14.117], [2.0, 6.004, -14.117], [6.007, 1.996, -14.115], [2.0, 1.996, -14.115], [4.006, 4.003, -13.262], [4.006, 8.01, -13.262], [-0.002, 8.01, -13.261], [-0.002, 4.003, -13.261], [4.01, 2.002, -11.351], [4.01, 6.009, -11.351], [0.002, 6.009, -11.351], [0.002, 2.002, -11.351], [2.007, 2.005, -9.915], [6.014, 2.005, -9.915], [2.007, 6.012, -9.915], [6.014, 6.012, -9.915], [2.005, 8.015, -8.507], [2.005, 4.008, -8.507], [6.012, 8.015, -8.507], [6.012, 4.008, -8.507], [8.016, 0.001, -7.083], [8.016, 4.008, -7.083], [4.009, 0.001, -7.083], [4.009, 4.008, -7.083], [4.007, 6.011, -5.67], [4.007, 2.004, -5.67], [-0.0, 6.011, -5.67], [-0.0, 2.004, -5.67], [6.011, 2.004, -4.25], [6.011, 6.011, -4.25], [2.004, 2.004, -4.25], [2.004, 6.011, -4.25], [6.011, 4.007, -2.834], [6.011, 8.014, -2.834], [2.004, 4.007, -2.834], [2.004, 8.014, -2.834], [0.0, 8.014, -1.417], [0.0, 4.007, -1.417], [4.007, 8.014, -1.417], [4.007, 4.007, -1.417], [0.0, 2.004, 0.0], [0.0, 6.011, 0.0], [4.007, 2.004, 0.0], [4.007, 6.011, 0.0], [2.004, 6.011, 1.417], [2.004, 2.004, 1.417], [6.011, 6.011, 1.417], [6.011, 2.004, 1.417], [2.004, 8.014, 2.834], [2.004, 4.007, 2.834], [6.011, 8.014, 2.834], [6.011, 4.007, 2.834], [4.007, 4.007, 4.25], [4.007, 8.014, 4.25], [0.0, 4.007, 4.25], [0.0, 0.0, 4.25], [4.006, 6.011, 5.67], [4.006, 2.003, 5.67], [-0.001, 6.011, 5.67], [-0.001, 2.003, 5.67], [2.003, 6.011, 7.082], [6.01, 6.011, 7.082], [2.003, 2.003, 7.082], [6.01, 2.003, 7.082], [2.002, 4.007, 8.507], [6.009, 4.007, 8.507], [2.002, -0.001, 8.507], [6.009, -0.001, 8.507], [4.006, 4.008, 9.913], [-0.002, 4.008, 9.912], [4.006, 0.0, 9.913], [-0.002, 0.0, 9.913], [-0.005, 2.004, 11.349], [4.002, 2.004, 11.349], [4.002, 6.011, 11.349], [-0.005, 6.011, 11.349], [6.007, 2.002, 13.256], [2.0, 2.002, 13.256], [1.999, 6.01, 13.257], [6.007, 6.01, 13.257], [4.003, 4.004, 14.124], [4.003, -0.003, 14.124], [-0.004, 4.004, 14.125], [-0.004, -0.002, 14.125], [4.008, 6.008, 16.146], [4.008, 2.001, 16.147], [0.001, 6.008, 16.147], [0.001, 2.001, 16.148], [2.006, 4.004, 16.911], [2.006, -0.003, 16.91], [6.012, 4.004, 16.911], [6.012, -0.003, 16.911], [6.015, 6.009, 19.32], [6.015, 2.002, 19.32], [2.007, 6.009, 19.32], [2.007, 2.002, 19.32], [0.003, 4.005, 19.325], [0.003, -0.002, 19.326], [4.01, 4.005, 19.325], [4.01, -0.002, 19.325], [0.002, 6.004, 21.734], [0.002, 1.996, 21.734], [4.01, 6.004, 21.734], [4.01, 1.996, 21.734]]}, "structure_relaxed_in_r2scan": {"lattice_angstrom": [[8.015, 0.0, 0.0], [0.0, 8.015, 0.0], [2.005, -2.003, 38.812]], "species": ["Sn", "Sn", "Sn", "Sn", "Sn", "Sn", "Sn", "Sn", "Sc", "Sc", "Sc", "Sc", "Se", "Se", "Se", "Se", "Zn", "Zn", "Zn", "Zn", "Se", "Se", "Se", "Se", "Zn", "Zn", "Zn", "Zn", "Se", "Se", "Se", "Se", "Zn", "Zn", "Zn", "Zn", "Se", "Se", "Se", "Se", "Zn", "Zn", "Zn", "Zn", "Se", "Se", "Se", "Se", "Zn", "Zn", "Zn", "Zn", "Se", "Se", "Se", "Se", "Zn", "Zn", "Zn", "Zn", "Se", "Se", "Se", "Se", "Zn", "Zn", "Zn", "Zn", "Se", "Se", "Se", "Se", "Zn", "Zn", "Zn", "Zn", "Se", "Se", "Se", "Se", "Sc", "Sc", "Sc", "Sc", "Sn", "Sn", "Sn", "Sn", "Sn", "Sn", "Sn", "Sn", "Sc", "Sc", "Sc", "Sc", "Sn", "Sn", "Sn", "Sn", "Sn", "Sn", "Sn", "Sn", "Sc", "Sc", "Sc", "Sc"], "cartesian_positions_angstrom": [[-0.001, 6.007, -16.161], [4.006, 6.007, -16.161], [4.006, 1.999, -16.161], [-0.001, 1.999, -16.16], [6.009, 6.009, -14.147], [2.002, 6.009, -14.147], [6.009, 2.001, -14.147], [2.002, 2.001, -14.147], [4.006, 4.006, -13.234], [4.006, 8.013, -13.234], [-0.002, 8.013, -13.234], [-0.002, 4.006, -13.234], [4.006, 2.003, -11.322], [4.006, 6.01, -11.322], [-0.001, 6.01, -11.322], [-0.001, 2.003, -11.322], [2.003, 2.004, -9.9], [6.01, 2.004, -9.9], [2.003, 6.011, -9.9], [6.01, 6.011, -9.9], [2.003, 8.015, -8.486], [2.003, 4.008, -8.486], [6.01, 8.015, -8.486], [6.01, 4.008, -8.486], [8.014, 0.0, -7.076], [8.014, 4.008, -7.076], [4.007, 0.0, -7.076], [4.007, 4.008, -7.076], [4.007, 6.011, -5.664], [4.007, 2.004, -5.664], [0.0, 6.011, -5.664], [0.0, 2.004, -5.664], [6.011, 2.004, -4.25], [6.011, 6.011, -4.25], [2.004, 2.004, -4.25], [2.004, 6.011, -4.25], [6.011, 4.007, -2.834], [6.011, 8.014, -2.834], [2.004, 4.007, -2.834], [2.004, 8.014, -2.834], [0.0, 8.014, -1.417], [0.0, 4.007, -1.417], [4.007, 8.014, -1.417], [4.007, 4.007, -1.417], [0.0, 2.004, 0.0], [0.0, 6.011, 0.0], [4.007, 2.004, 0.0], [4.007, 6.011, 0.0], [2.004, 6.011, 1.417], [2.004, 2.004, 1.417], [6.011, 6.011, 1.417], [6.011, 2.004, 1.417], [2.004, 8.014, 2.834], [2.004, 4.007, 2.834], [6.011, 8.014, 2.834], [6.011, 4.007, 2.834], [4.007, 4.007, 4.25], [4.007, 8.014, 4.25], [0.0, 4.007, 4.25], [0.0, 0.0, 4.25], [4.007, 6.011, 5.662], [4.007, 2.003, 5.662], [-0.001, 6.011, 5.662], [-0.001, 2.003, 5.662], [2.003, 6.011, 7.074], [6.01, 6.011, 7.074], [2.003, 2.004, 7.074], [6.01, 2.004, 7.074], [2.002, 4.007, 8.482], [6.009, 4.007, 8.483], [2.002, -0.0, 8.482], [6.009, -0.0, 8.482], [4.006, 4.007, 9.895], [-0.002, 4.007, 9.895], [4.006, -0.0, 9.895], [-0.002, -0.0, 9.895], [-0.002, 2.003, 11.315], [4.005, 2.003, 11.315], [4.005, 6.01, 11.315], [-0.002, 6.01, 11.315], [6.009, 2.002, 13.229], [2.002, 2.002, 13.229], [2.002, 6.01, 13.229], [6.009, 6.01, 13.229], [4.006, 4.006, 14.122], [4.005, -0.002, 14.122], [-0.002, 4.006, 14.123], [-0.002, -0.001, 14.123], [4.006, 6.01, 16.134], [4.006, 2.002, 16.134], [-0.001, 6.01, 16.134], [-0.001, 2.002, 16.134], [2.003, 4.006, 16.947], [2.003, -0.002, 16.947], [6.01, 4.006, 16.947], [6.01, -0.002, 16.947], [6.011, 6.009, 19.375], [6.011, 2.002, 19.375], [2.004, 6.009, 19.374], [2.004, 2.002, 19.375], [0.001, 4.005, 19.383], [0.001, -0.002, 19.384], [4.008, 4.005, 19.383], [4.008, -0.002, 19.383], [0.0, 6.008, 21.81], [0.0, 2.001, 21.81], [4.008, 6.008, 21.81], [4.008, 2.001, 21.81]]}}, {"contact_face": "(001)", "contact_strains_percent": [-5.5, -5.5], "area_angstrom2": 80.3, "formula": "Sc31Se48Sn50Zn40", "electron_barrier_eV": 0.6, "hole_barrier_eV": 1.69, "interface_energy_J_per_m2": -0.38, "rough_electron_barriers_at_the_semiconductors_upper_and_lower_faces_from_the_field_in_its_middle_eV": [0.77, 0.42], "k_mesh": [4, 4, 1], "largest_force_eV_per_angstrom": 0.104, "relaxation_settled": true, "thickest_mixed_layer_angstrom": 2.3, "contact_atoms": 81, "contact_atoms_over_3.6_angstrom_from_the_semiconductors": 63, "structure_from_the_learned_potential": {"lattice_angstrom": [[4.007, 8.015, 0.0], [-8.015, 4.007, 0.0], [-1.317, -0.968, 48.322]], "species": ["Sn", "Sn", "Sn", "Sn", "Sn", "Sn", "Sn", "Sn", "Sn", "Sc", "Sc", "Sc", "Sc", "Sn", "Sc", "Se", "Se", "Se", "Se", "Se", "Se", "Zn", "Sc", "Zn", "Zn", "Zn", "Zn", "Se", "Se", "Se", "Se", "Se", "Zn", "Zn", "Zn", "Zn", "Zn", "Se", "Se", "Se", "Se", "Se", "Zn", "Zn", "Zn", "Zn", "Zn", "Se", "Se", "Se", "Se", "Se", "Zn", "Zn", "Zn", "Zn", "Zn", "Se", "Se", "Se", "Se", "Se", "Zn", "Zn", "Zn", "Zn", "Zn", "Se", "Se", "Se", "Se", "Se", "Zn", "Zn", "Zn", "Zn", "Zn", "Se", "Se", "Se", "Se", "Se", "Zn", "Zn", "Zn", "Zn", "Zn", "Se", "Se", "Se", "Se", "Se", "Zn", "Zn", "Zn", "Zn", "Zn", "Se", "Se", "Se", "Se", "Se", "Se", "Sc", "Sn", "Sc", "Sc", "Se", "Sc", "Sc", "Sn", "Sn", "Sn", "Sn", "Sn", "Sn", "Sn", "Sn", "Sn", "Sc", "Sc", "Sc", "Sc", "Sc", "Sn", "Sn", "Sn", "Sn", "Sn", "Sn", "Sn", "Sn", "Sn", "Sn", "Sc", "Sc", "Sc", "Sc", "Sc", "Sn", "Sn", "Sn", "Sn", "Sn", "Sn", "Sn", "Sn", "Sn", "Sn", "Sc", "Sc", "Sc", "Sc", "Sc", "Sn", "Sn", "Sn", "Sn", "Sn", "Sn", "Sn", "Sn", "Sn", "Sn", "Sc", "Sc", "Sc", "Sc", "Sc"], "cartesian_positions_angstrom": [[1.377, 6.765, -16.006], [0.51, 3.929, -15.897], [-4.664, 7.168, -15.836], [-3.38, 1.876, -15.774], [-2.369, 4.698, -15.778], [-3.704, 10.035, -15.64], [-1.55, 7.57, -15.657], [-5.493, 4.294, -15.476], [-0.413, 1.03, -15.404], [0.007, 5.882, -13.528], [-6.583, 6.493, -13.424], [-3.255, 7.961, -13.27], [-3.75, 3.463, -13.127], [1.237, 8.634, -13.051], [-4.188, 11.17, -12.66], [-1.12, 3.678, -12.775], [2.335, 4.816, -12.491], [-1.844, 9.971, -12.2], [-3.921, 5.803, -11.658], [0.436, 1.363, -11.176], [-0.051, 6.625, -10.945], [-2.175, 1.557, -10.519], [0.15, 4.061, -10.534], [-2.892, 10.132, -9.946], [2.681, 6.255, -9.899], [-2.164, 6.101, -9.852], [-5.604, 5.824, -9.808], [-1.949, 3.89, -8.768], [-5.975, 7.984, -8.6], [-2.157, 8.115, -8.533], [1.978, 8.146, -8.445], [-5.9, 3.889, -8.432], [-0.083, 8.016, -7.151], [-0.026, 4.004, -7.127], [-7.99, 4.093, -7.1], [-3.938, 3.92, -7.034], [-3.974, 8.03, -6.978], [0.013, 9.964, -5.654], [-3.996, 5.972, -5.692], [-4.028, 10.071, -5.68], [0.009, 2.048, -5.672], [-0.018, 6.01, -5.733], [2.004, 6.011, -4.25], [-2.004, 2.004, -4.25], [-2.004, 6.011, -4.25], [-2.004, 10.018, -4.25], [-6.011, 6.011, -4.25], [2.004, 8.014, -2.834], [-2.004, 4.007, -2.834], [-2.004, 8.014, -2.834], [-6.011, 4.007, -2.834], [-6.011, 8.014, -2.834], [-4.007, 8.014, -1.417], [0.0, 0.0, -1.417], [0.0, 4.007, -1.417], [0.0, 8.014, -1.417], [-4.007, 4.007, -1.417], [-4.007, 10.018, 0.0], [0.0, 2.004, 0.0], [0.0, 6.011, 0.0], [0.0, 10.018, 0.0], [-4.007, 6.011, 0.0], [-2.004, 6.011, 1.417], [-2.004, 10.018, 1.417], [-6.011, 6.011, 1.417], [2.004, 6.011, 1.417], [-2.004, 2.004, 1.417], [-2.004, 8.014, 2.834], [-6.011, 4.007, 2.834], [-6.011, 8.014, 2.834], [2.004, 8.014, 2.834], [-2.004, 4.007, 2.834], [0.0, 4.007, 4.25], [0.0, 8.014, 4.25], [-4.007, 4.007, 4.25], [-4.007, 8.014, 4.25], [0.0, 0.0, 4.25], [-0.005, 6.0, 5.669], [0.024, 10.019, 5.675], [-4.05, 6.01, 5.667], [-4.0, 10.019, 5.66], [0.008, 2.009, 5.688], [-2.038, 6.01, 7.038], [-1.986, 10.058, 7.054], [2.011, 5.939, 7.062], [-1.984, 2.001, 7.107], [-6.025, 6.029, 7.134], [1.994, 7.933, 8.45], [-2.086, 8.04, 8.44], [-1.98, 4.049, 8.493], [-6.013, 4.007, 8.548], [-5.93, 8.014, 8.614], [-0.062, 7.974, 9.735], [-4.047, 11.884, 9.896], [-3.976, 4.127, 9.9], [0.039, 4.102, 9.933], [-3.924, 8.03, 10.068], [-0.27, 1.938, 11.052], [-0.186, 9.995, 11.092], [-0.012, 6.189, 11.374], [-3.51, 5.998, 11.473], [-4.048, 10.005, 11.694], [1.142, 3.955, 13.198], [-1.77, 9.868, 13.169], [-2.658, 1.693, 13.32], [-1.505, 4.799, 13.299], [1.768, 6.528, 13.366], [-5.517, 4.338, 13.56], [0.203, 1.56, 13.565], [-4.579, 6.953, 13.678], [-2.816, 8.479, 15.637], [-0.305, 6.142, 15.728], [-3.23, 5.497, 15.96], [0.064, 9.142, 15.965], [3.055, 8.134, 15.986], [-1.122, 3.15, 16.061], [2.455, 5.312, 16.172], [-6.014, 3.414, 16.209], [-6.185, 6.462, 16.254], [-4.023, 10.542, 18.511], [-2.344, 1.688, 18.473], [-4.762, 4.927, 18.543], [0.828, 4.154, 18.487], [-1.581, 7.323, 18.246], [-1.18, 10.105, 19.087], [0.444, 1.324, 19.119], [-1.968, 4.526, 19.045], [-4.353, 7.724, 19.082], [1.183, 6.943, 19.118], [-6.393, 3.705, 21.195], [-0.781, 2.922, 21.185], [-3.161, 6.125, 21.18], [2.43, 5.316, 21.159], [0.006, 8.525, 21.232], [-2.787, 8.923, 21.882], [2.819, 8.122, 21.865], [-3.585, 3.322, 21.838], [-5.978, 6.523, 21.846], [-0.369, 5.718, 21.874], [-2.377, 1.71, 24.271], [-4.774, 4.919, 24.278], [0.831, 4.114, 24.284], [-1.58, 7.322, 24.303], [-3.985, 10.532, 24.287], [-1.177, 10.13, 24.288], [0.434, 1.314, 24.274], [-1.974, 4.512, 24.29], [-4.384, 7.723, 24.29], [1.224, 6.918, 24.282], [0.022, 8.525, 26.712], [-6.38, 3.715, 26.686], [-0.769, 2.909, 26.71], [-3.182, 6.11, 26.7], [2.426, 5.307, 26.713], [-3.582, 3.298, 27.42], [-5.979, 6.513, 27.445], [-0.38, 5.71, 27.392], [-2.787, 8.924, 27.388], [2.838, 8.125, 27.333], [-1.233, 10.14, 29.516], [0.366, 1.292, 29.488], [-1.958, 4.49, 29.493], [-4.324, 7.736, 29.547], [1.245, 6.931, 29.434], [-2.446, 1.691, 30.239], [-4.79, 4.933, 30.02], [0.888, 4.088, 30.044], [-1.532, 7.301, 30.061], [-4.03, 10.55, 30.179]]}, "structure_relaxed_in_r2scan": {"lattice_angstrom": [[4.007, 8.015, 0.0], [-8.015, 4.007, 0.0], [-1.301, -1.013, 48.488]], "species": ["Sn", "Sn", "Sn", "Sn", "Sn", "Sn", "Sn", "Sn", "Sn", "Sc", "Sc", "Sc", "Sc", "Sn", "Sc", "Se", "Se", "Se", "Se", "Se", "Se", "Zn", "Sc", "Zn", "Zn", "Zn", "Zn", "Se", "Se", "Se", "Se", "Se", "Zn", "Zn", "Zn", "Zn", "Zn", "Se", "Se", "Se", "Se", "Se", "Zn", "Zn", "Zn", "Zn", "Zn", "Se", "Se", "Se", "Se", "Se", "Zn", "Zn", "Zn", "Zn", "Zn", "Se", "Se", "Se", "Se", "Se", "Zn", "Zn", "Zn", "Zn", "Zn", "Se", "Se", "Se", "Se", "Se", "Zn", "Zn", "Zn", "Zn", "Zn", "Se", "Se", "Se", "Se", "Se", "Zn", "Zn", "Zn", "Zn", "Zn", "Se", "Se", "Se", "Se", "Se", "Zn", "Zn", "Zn", "Zn", "Zn", "Se", "Se", "Se", "Se", "Se", "Se", "Sc", "Sn", "Sc", "Sc", "Se", "Sc", "Sc", "Sn", "Sn", "Sn", "Sn", "Sn", "Sn", "Sn", "Sn", "Sn", "Sc", "Sc", "Sc", "Sc", "Sc", "Sn", "Sn", "Sn", "Sn", "Sn", "Sn", "Sn", "Sn", "Sn", "Sn", "Sc", "Sc", "Sc", "Sc", "Sc", "Sn", "Sn", "Sn", "Sn", "Sn", "Sn", "Sn", "Sn", "Sn", "Sn", "Sc", "Sc", "Sc", "Sc", "Sc", "Sn", "Sn", "Sn", "Sn", "Sn", "Sn", "Sn", "Sn", "Sn", "Sn", "Sc", "Sc", "Sc", "Sc", "Sc"], "cartesian_positions_angstrom": [[1.468, 6.876, -16.095], [0.636, 3.985, -15.984], [-4.606, 6.8, -15.859], [-3.399, 2.141, -15.857], [-2.198, 4.854, -16.027], [-3.732, 9.829, -15.611], [-1.376, 7.73, -15.482], [-5.767, 4.028, -15.076], [-0.392, 1.147, -15.753], [0.118, 5.816, -13.568], [-6.771, 6.473, -13.47], [-3.31, 7.752, -13.249], [-3.812, 3.242, -12.797], [1.567, 8.594, -13.481], [-4.008, 11.032, -12.734], [-1.192, 3.709, -12.884], [2.35, 4.688, -12.488], [-1.849, 9.648, -12.031], [-3.868, 5.698, -11.486], [0.361, 1.317, -11.208], [0.018, 6.553, -10.972], [-2.55, 1.647, -10.66], [0.041, 3.964, -10.565], [-2.964, 10.081, -9.882], [2.607, 6.255, -9.88], [-2.087, 6.152, -9.802], [-5.688, 5.768, -9.827], [-1.912, 3.976, -8.633], [-6.016, 7.961, -8.615], [-2.141, 8.135, -8.46], [1.971, 8.222, -8.504], [-5.932, 3.862, -8.405], [-0.024, 8.033, -7.154], [-0.0, 4.03, -7.082], [-8.034, 4.106, -7.119], [-3.932, 3.929, -7.053], [-4.014, 8.015, -6.976], [0.015, 9.982, -5.64], [-4.006, 5.968, -5.673], [-4.036, 10.072, -5.675], [0.009, 2.05, -5.652], [-0.002, 6.037, -5.697], [2.004, 6.011, -4.25], [-2.004, 2.004, -4.25], [-2.004, 6.011, -4.25], [-2.004, 10.018, -4.25], [-6.011, 6.011, -4.25], [2.004, 8.014, -2.834], [-2.004, 4.007, -2.834], [-2.004, 8.014, -2.834], [-6.011, 4.007, -2.834], [-6.011, 8.014, -2.834], [-4.007, 8.014, -1.417], [0.0, 0.0, -1.417], [0.0, 4.007, -1.417], [0.0, 8.014, -1.417], [-4.007, 4.007, -1.417], [-4.007, 10.018, 0.0], [0.0, 2.004, 0.0], [0.0, 6.011, 0.0], [0.0, 10.018, 0.0], [-4.007, 6.011, 0.0], [-2.004, 6.011, 1.417], [-2.004, 10.018, 1.417], [-6.011, 6.011, 1.417], [2.004, 6.011, 1.417], [-2.004, 2.004, 1.417], [-2.004, 8.014, 2.834], [-6.011, 4.007, 2.834], [-6.011, 8.014, 2.834], [2.004, 8.014, 2.834], [-2.004, 4.007, 2.834], [0.0, 4.007, 4.25], [0.0, 8.014, 4.25], [-4.007, 4.007, 4.25], [-4.007, 8.014, 4.25], [0.0, 0.0, 4.25], [-0.008, 6.001, 5.658], [0.022, 10.022, 5.662], [-4.049, 6.01, 5.651], [-3.998, 10.023, 5.646], [0.01, 2.01, 5.677], [-2.043, 6.002, 7.038], [-1.987, 10.064, 7.054], [2.014, 5.957, 7.055], [-1.988, 2.014, 7.106], [-6.024, 6.03, 7.13], [1.982, 7.956, 8.43], [-2.089, 8.037, 8.414], [-1.984, 4.048, 8.485], [-6.007, 4.012, 8.527], [-5.92, 8.024, 8.568], [-0.075, 7.958, 9.736], [-4.054, 11.93, 9.889], [-3.979, 4.124, 9.926], [0.063, 4.106, 9.921], [-3.925, 8.026, 10.061], [-0.224, 1.982, 11.04], [-0.242, 9.976, 11.103], [0.006, 6.163, 11.34], [-3.495, 6.001, 11.455], [-4.091, 10.04, 11.578], [1.235, 3.957, 13.207], [-1.924, 9.94, 13.123], [-2.631, 1.633, 13.222], [-1.462, 4.734, 13.264], [1.761, 6.516, 13.368], [-5.538, 4.342, 13.544], [0.209, 1.618, 13.596], [-4.567, 6.84, 13.708], [-2.863, 8.491, 15.581], [-0.291, 6.121, 15.662], [-3.183, 5.498, 16.008], [0.075, 9.064, 15.833], [3.174, 8.087, 15.975], [-1.149, 3.116, 16.034], [2.427, 5.3, 16.276], [-5.895, 3.349, 16.276], [-6.216, 6.424, 16.319], [-4.026, 10.541, 18.551], [-2.351, 1.704, 18.438], [-4.754, 4.906, 18.607], [0.837, 4.146, 18.556], [-1.597, 7.288, 18.18], [-1.181, 10.058, 19.149], [0.436, 1.324, 19.18], [-1.953, 4.522, 19.133], [-4.347, 7.709, 19.114], [1.173, 6.962, 19.152], [-6.379, 3.698, 21.219], [-0.778, 2.922, 21.238], [-3.161, 6.124, 21.209], [2.432, 5.312, 21.146], [0.023, 8.518, 21.288], [-2.778, 8.918, 21.905], [2.834, 8.115, 21.906], [-3.583, 3.32, 21.872], [-5.973, 6.523, 21.885], [-0.364, 5.715, 21.915], [-2.377, 1.711, 24.252], [-4.773, 4.92, 24.262], [0.83, 4.112, 24.284], [-1.572, 7.319, 24.282], [-3.982, 10.527, 24.234], [-1.17, 10.13, 24.394], [0.436, 1.31, 24.33], [-1.978, 4.514, 24.363], [-4.38, 7.721, 24.346], [1.233, 6.915, 24.321], [0.02, 8.523, 26.743], [-6.381, 3.721, 26.695], [-0.753, 2.925, 26.716], [-3.173, 6.12, 26.718], [2.423, 5.308, 26.713], [-3.569, 3.307, 27.451], [-5.972, 6.528, 27.49], [-0.364, 5.721, 27.415], [-2.791, 8.928, 27.353], [2.84, 8.128, 27.302], [-1.276, 10.155, 29.478], [0.349, 1.272, 29.466], [-1.935, 4.529, 29.496], [-4.292, 7.76, 29.534], [1.28, 6.946, 29.421], [-2.453, 1.748, 30.225], [-4.793, 4.948, 29.945], [0.913, 4.075, 30.136], [-1.503, 7.324, 30.215], [-4.053, 10.546, 30.462]]}}], "notes_on_the_results": {"notes": ["in cells 1, 2 and 3 the two interfaces together are rich in the semiconductor's anions, as the search could choose among a face's endings and add atoms; a real contact with fewer to draw on could have another barrier", "at electron barriers under 0.22 eV the Fermi level is inside r²SCAN's own conduction band, whose electrons may hold the barrier up", "in 1 of its 3 cells the two crystals have mixed, so the interface isn't abrupt: the barrier there is that of the mixed layer found, and not of the contact's own crystal and face, and the interface energy includes the heat of that reaction, as far as this thin cell and short search let it go", "the search could add or remove atoms at the chemical potentials given, as if from a reservoir, and the interface energy includes what that gained; had the two crystals been their only source, with pure elements left over, the same cells would give 0.57 J/m², or less if those elements reacted in turn", "the calculated gap is 0.2 to 0.4 eV narrower than the measured one"]}, "run_times": ["structure search with the learned potential PET-MAD, 3 runs (108 to 169 atoms): 432 to 1,487 s each on 16 vCPUs (AMD EPYC, Intel Xeon).", "r²SCAN relaxation in our DFT code, 2 runs (163 to 169 atoms): 129 to 316 s each on 60 vCPUs (AMD EPYC).", "r²SCAN single point in our DFT code (163 atoms): 571 s on 60 vCPUs (AMD EPYC).", "r²SCAN relaxation in our DFT code (108 atoms): 86 s on 16 vCPUs (AMD EPYC).", "r²SCAN single point in our DFT code (108 atoms): 614 s on 16 vCPUs (Intel Xeon).", "r²SCAN single point in our DFT code (169 atoms): 237 s on 60 vCPUs (AMD EPYC)."]}